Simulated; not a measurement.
{"formula": "Ca2Rh2CuSi3", "space_group": "Amm2", "property": "orbital make-up of the electronic states", "method": {"name": "r²SCAN, with Löwdin's projections of the states", "program": "our DFT code", "known_error": "In our tests on 61 crystals, our DFT code and VASP agreed within 0.05 eV on a centre and 1 point on a share nine times in ten, but another choice of orbitals often changes a share by 10 to 60% of itself, and typically moves a centre by 0.1 eV, or by 0.3 for an early metal's d and 0.7 for a metal's p."}, "notes": ["Our DFT code projects the states on free atoms' orbitals, made orthogonal by Löwdin's method, and our own script averages over energy, so counts and shares are approximate.", "A shell's centre is the mean energy of the middle 80% of its filled states, over all its element's atoms, and its marks are the means around their 10% and 90% points. Its count includes its share of the bonds, so a formally empty shell has one too.", "Energies are from the Fermi level, and states are counted down to −12 eV, or −17 for Si 3p. A shell may have gaps between its marks, so its centre is a mean and needn't be a level. Weight in a distant band can pull a mark far out, and the centre too.", "Densities of states are of both spins, and are converged to about 5%, except beside narrow peaks and in dips. Those at the Fermi level are averaged over about 0.1 eV, so beside a steep edge they take in its tail.", "The rest of the states lies in shells that aren't named, such as most elements' outer s, or in no orbital, as between the atoms. Most metals' empty p shells aren't projected on, so their neighbours' counts and shares take in part of that weight.", "The empty d shell of Ca is projected on for the shares, and not for the counts.", "The d shell of Ca is wide enough to take in part of the neighbours' states, so its weight at the Fermi level can be too high."], "values": {"filled_shells": {"Rh 4d": {"electrons_per_atom": 8.5, "centre_eV": -3.36, "lower_mark_eV": -5.5, "upper_mark_eV": -1.7}, "Cu 3d": {"electrons_per_atom": 9.8, "centre_eV": -3.54, "lower_mark_eV": -4.3, "upper_mark_eV": -2.7}, "Si 3p": {"electrons_per_atom": 3.3, "centre_eV": -3.27, "lower_mark_eV": -5.9, "upper_mark_eV": -0.6}}, "states_at_the_fermi_level_per_eV_per_atom": 0.32, "mean_states_per_eV_per_atom_in_ranges_from_the_fermi_level": {"−1.5 to 0 eV": 0.39, "−0.3 to 0 eV": 0.32, "0 to 0.3 eV": 0.4, "0 to 1.5 eV": 0.46}, "shares_at_the_fermi_level_percent": {"Si 3p": 32, "Ca 3d": 25, "Rh 4d": 21, "Cu 3d": 3, "the rest": 18}, "states_at_the_fermi_level_per_eV_per_atom_of_its_element": {"Ca 3d": 0.33, "Rh 4d": 0.27, "Cu 3d": 0.073, "Si 3p": 0.28}}, "structure": {"cell": {"a": 4.096, "b": 4.158, "c": 16.534}, "sites": [["Ca", "2a", 0, 0, 0], ["Ca", "2b", 0.5, 0, 0.2022], ["Rh", "2a", 0, 0, 0.3499], ["Rh", "2b", 0.5, 0, 0.8516], ["Cu", "2a", 0, 0, 0.6354], ["Si", "2a", 0, 0, 0.7778], ["Si", "2b", 0.5, 0, 0.4246], ["Si", "2b", 0.5, 0, 0.569]], "relaxed_in": "r²SCAN", "starting_structure": "a calculated one, made by putting other elements into a structure from the Materials Project or the Crystallography Open Database and relaxing it with the learned potential PET-OMat"}, "ground_state": {"method": "r²SCAN", "program": "our DFT code", "energy_above_hull_meV_per_atom": 0, "magnetic_order": "none"}, "notes_on_the_results": {"notes": ["Within 1.5 eV of the Fermi level the density of states, per eV and atom and averaged over about 0.1 eV, is highest (0.58) at +0.70 eV. Within 1.5 eV of the Fermi level it is lowest (0.32) at −0.10 eV."]}, "run_times": {"this_property": ["Our DFT code, r²SCAN single point with density of states, 2 runs (8 atoms, 9×9×9 k-mesh, 16×16×16 k-mesh for the density of states): 54 to 64 s each on 16 vCPUs (AMD EPYC).", "Of these, the runs added for the analysis of the shells (methods run: r²SCAN) used 14 vCPU-minutes.", "Of these, the runs added for the analysis of the Fermi level (methods run: r²SCAN) used 17 vCPU-minutes.", "A calculation may also rest on runs that weren't added for it."]}}